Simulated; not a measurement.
{"formula": "BaGa2Se4", "space_group": "Cccm", "property": "point defect", "of": {"defect": "Ga vacancy"}, "method": {"name": "HSE06 supercell at one k-point, with the atoms held where r²SCAN+rVV10 left them after a search in PBEsol, and corrected for its size", "program": "VASP 6.6.1, with our DFT code for the band gap and the permittivities, and pydefect 0.10.1 for the correction"}, "notes": ["Charges from +3 to −3 were calculated, in a supercell of 56 atoms whose images lie 12.5 Å apart. There, at one mean-value k-point, away from Γ, VASP relaxed 47 defect structures with PBEsol, and then, with r²SCAN+rVV10, the best at each charge that the defect held. A relaxation stops, often at its first step in the second functional, once it is predicted to gain under 4 meV more in the first or 8 meV in the second, and that gain is counted. One that runs out of steps may have up to 50 meV left. The size correction (after Kumagai and Oba) uses a static permittivity of 8.0 to 10.9 by axis.", "The remaining notes are on the crystal's structure and ground state.", "The gap in r²SCAN+rVV10 is typically 20 to 30% too narrow, by our tests."], "caution": "Some of these results are doubtful; see the notes after them.", "structure": {"cell": {"a": 6.269, "b": 11.285, "c": 11.334}, "sites": [["Ba", "4a", 0, 0, 0.25], ["Ga", "8l", 0.0007, 0.2573, 0], ["Se", "8k", 0.25, 0.25, 0.163], ["Se", "8l", 0.2405, 0.9131, 0]], "relaxed_in": "r²SCAN+rVV10", "starting_structure": "a calculated one from the Materials Project"}, "values": {"host_band_gap_eV": 2.81, "stable_charges": [3, 2, 1, -1, -3], "further_charges_may_be_stable": true, "transition_levels": [{"charges": "+3/+2", "above_valence_band_eV": 0.01, "below_conduction_band_eV": 2.81}, {"charges": "+2/+1", "above_valence_band_eV": 0.67, "below_conduction_band_eV": 2.14}, {"charges": "+1/-1", "above_valence_band_eV": 1.16, "below_conduction_band_eV": 1.65}, {"charges": "-1/-3", "above_valence_band_eV": 2.04, "below_conduction_band_eV": 0.77}]}, "ground_state": {"method": "r²SCAN+rVV10", "program": "our DFT code", "energy_above_hull_meV_per_atom": 0, "magnetic_order": "none"}, "notes_on_the_results": {"notes": ["VASP then ran HSE06 on seven of the defect's structures and on the perfect cell, with the atoms held. Those are the states that were stable in r²SCAN or might become so, and the hybrid hasn't tested any other charge. The valence-band top is the perfect cell's highest level, moved by r²SCAN's step from its k-point to the true top, and the gap of 2.8 eV is HSE06's by our DFT code.", "As the Fermi level rises through the gap, the defect's charge goes from +3 to +2, then +1, then −1, then −3. (+3/+2) lies 0.01 eV above the valence-band top and 2.81 eV below the conduction-band bottom. (+2/+1) lies 0.67 eV above the valence-band top and 2.14 eV below the conduction-band bottom. (+1/−1) lies 1.16 eV above the valence-band top and 1.65 eV below the conduction-band bottom. It takes more than one electron at once, but there the charge 0 lies 0.01 eV higher, so near that a negative U isn't shown. (−1/−3) lies 2.04 eV above the valence-band top and 0.77 eV below the conduction-band bottom. It takes more than one electron at once, but there the charge −2 lies 0.03 eV higher, so near that a negative U isn't shown.", "Counting from the valence-band top, the study from r²SCAN+rVV10's energies, in the same gap, has (+2/+1) at 0.60 eV; (+1/0) at 0.96 eV; (0/−1) at 1.18 eV; (−1/−2) at 1.80 eV; (−2/−3) at 2.01 eV.", "At a charge of −3, its 4 nearest Se (at first 2.40 to 2.45 Å away) move by up to 0.4 Å outwards. At a charge of −1, its 4 nearest Se (at first 2.40 to 2.45 Å away) move by up to 0.6 Å outwards and 0.7 Å inwards, and two Se have formed a bond of 2.43 Å. At a charge of +1, one Se atom nearby moves 2.7 Å, into the empty site, and then has 3 Se at 2.51 to 2.62 Å. At a charge of +2, with one unpaired electron and 77% of the atoms' spin on three Se, one Se atom nearby moves 2.4 Å, into the empty site, and then has 3 Se at 2.43 to 2.57 Å. At a charge of +3, one Se atom nearby moves 2.3 Å, into the empty site, and then has 3 Se at 2.40 to 2.57 Å.", "At a charge of −1 or above, the vacancy's holes can bond the anions around it in many ways. So further starting structures brought those anions together, or moved one towards the empty site. The most promising new structures, if any, were also relaxed in r²SCAN+rVV10, and count where it finds them clearly lower. A still lower one isn't ruled out. That near the valence-band top, and at so high a charge, (+3/+2) may not lie in the gap at all, given the error of the correction for the cell's size.", "At a charge of +1, +2 and +3 it has in effect become Se on Ga's site beside a vacancy of Se. No barrier to that change was calculated, so a plain vacancy may persist, with other levels. Only the nearest neighbours are listed, so longer bonds may be left out.", "HSE06 often makes so wide a gap too narrow, by a few tenths of an eV or, in the widest, by over 2 eV, so levels may lie further from one edge or both than is given, and one just inside the true gap may be missed."], "on_the_method": {"known_error": "This sort of defect wasn't checked systematically, but donors' levels deeper than 0.1 eV were 0.3 eV from measured ones on average, and anion vacancies' 0.5 eV."}}, "run_times": {"this_property": ["Our DFT code, r²SCAN single point, 2 runs (14 atoms): 8 s (24 k-points) and 24 s (108 k-points) on 4 vCPUs.", "Our DFT code, r²SCAN single point with band energies, 3 runs (14 atoms, 24 k-points): from 9 s (bands at 6 k-points) to 20 s (bands at 50 k-points) on 4 vCPUs, summing to 45 s.", "Our DFT code, HSE06 single point with band energies (14 atoms, 24 k-points, bands at 2 k-points): 2.6 min on 16 vCPUs (Intel Xeon).", "Our DFT code, r²SCAN single point with band energies (14 atoms, 75 k-points, bands at 4 k-points): 24 s on 4 vCPUs (Intel Xeon).", "Our DFT code, r²SCAN DFPT Γ-point phonons, permittivity and Born charges with their ground state (14 atoms, 48 k-points, further k-points of its own for the field's response): 2.1 min on 16 vCPUs (Intel Xeon).", "pydefect, finite-size charge corrections, 58 runs: 2 to 4 s each on 4 vCPUs, summing to 2.1 min.", "Its runs, timed or not, include those on the perfect crystal, and the semilocal search for the defect's structures."]}}